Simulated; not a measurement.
{"formula": "Y2Ir2Ga3", "space_group": "C2/m", "property": "electric field gradients and quadrupole couplings", "method": {"name": "r²SCAN", "program": "dft", "known_error": "These runs use's own PAW data, which differ from the ground state's."}, "notes": ["The gradients are for atoms at rest. Vzz is the tensor's principal value of largest size. A coupling is the size of eQVzz/h, for the isotope's tabulated quadrupole moment Q (Stone, IAEA, INDC(NDS)-0833, 2021). A site's number counts its element's sites in the structure's order.", "Spin–orbit coupling is left out, which can move the gradients at and beside Ir. In our tests it moved some heavy elements' by next to nothing, and Bi's in Bi₂Se₃ by over half."], "caution": "Some of these results are doubtful; see the notes after them.", "values": {"sites": {"Y": {"Vzz_1e21_V_per_m2": -8.6, "asymmetry": 0.41}, "Ir": {"Vzz_1e21_V_per_m2": 16.1, "asymmetry": 0.65, "Vzz_axis": "at 86° to its shortest bond (to Ga)", "isotope": "191Ir", "quadrupole_coupling_size_MHz": 318, "highest_NQR_line_MHz": 170}, "Ga1": {"Vzz_1e21_V_per_m2": 14.7, "asymmetry": 0.72, "isotope": "69Ga", "quadrupole_coupling_size_MHz": 60.6, "highest_NQR_line_MHz": 32.8}, "Ga2": {"Vzz_1e21_V_per_m2": 6.08, "asymmetry": 0.99, "isotope": "69Ga", "quadrupole_coupling_size_MHz": 25.1, "highest_NQR_line_MHz": 14.5}}}, "structure": {"cell": {"a": 10.069, "b": 4.137, "c": 6.932, "beta": 114.18}, "sites": [["Y", "4i", 0.3514, 0, 0.2291], ["Ir", "4i", 0.3654, 0, 0.7981], ["Ga", "2a", 0, 0, 0], ["Ga", "4i", 0.1357, 0, 0.4445]], "relaxed_in": "r²SCAN", "starting_structure": "a calculated one from the Alexandria database"}, "ground_state": {"method": "r²SCAN", "program": "dft", "energy_above_hull_meV_per_atom": 39, "magnetic_order": "none"}, "notes_on_the_results": {"notes": ["By Löwdin's projections in the DFT code, Ir's d orbitals hold 8.11 electrons, and dxy + dx²−y² − (dxz + dyz)/2 − dz² is −0.10, with z along the axis of Vzz. These counts move charge from anions to cations, so they compare only between sites with like neighbours, and to about 0.03 electron. A positive imbalance makes Vzz more positive, but uneven p orbitals, which aren't counted, often outweigh it.", "The gradient at Ir is less sure than the known error says.", "At Y, Ga1 and Ga2, a coarser mesh of k-points may change the gradient by up to a quarter, or by 0.04 × 10²¹ V/m² where it is small.", "Where the asymmetry is near 1, Vzz's sign and axis say little."]}, "run_times": {"this_property": ["r²SCAN single point with electric field gradients (7 atoms, 3,159 k-points): 32 s on 16 vCPUs (Intel Xeon).", "r²SCAN single point with electric field gradients on a coarser k-mesh as a check (7 atoms, 1,470 k-points): 59 s on 4 vCPUs (Intel Xeon).", "r²SCAN single point (7 atoms, 720 k-points): 13 s on 16 vCPUs (AMD EPYC).", "Together these used 16 vCPU-minutes."]}}